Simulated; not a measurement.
{"formula": "YCl3", "space_group": "C2/m", "property": "electronic permittivity and Born charges", "method": {"name": "HSE06 perturbation theory, with the ions held, on the structure from r²SCAN+rVV10", "program": "dft", "known_error": "In our tests of HSE06 on 19 crystals without moments, the electronic permittivity was typically 2% from the measured one, and at worst 35% too low."}, "notes": ["The indices and the reflectance, at normal incidence, hold well below the gap and above the vibrations, and the polarisability is by Clausius and Mossotti's relation. A single permittivity is a mean over directions, and the single index and the reflectance follow from the mean electronic permittivity. The principal indices are listed lowest first, and the birefringence is their spread.", "Tensors have x along a and y in the plane of a and b, and a Born tensor is that of the atom at its site's listed position, with a row for each direction of the field. An element's sites are numbered in the structure's order.", "The structure's stability wasn't tested in HSE06.", "The remaining notes are on the crystal's structure and ground state.", "A real form can lie above another if it is made at high pressure or temperature. DFT can also misrank two forms, as r²SCAN puts rutile above anatase, and hcp Co above bcc.", "The gap of a halide in r²SCAN+rVV10 is typically 25 to 35% too narrow, by our tests."], "values": {"electronic_permittivity": 2.76, "refractive_index": 1.66, "principal_refractive_indices": [1.613, 1.682, 1.685], "birefringence": 0.072, "reflectance_below_the_gap": 0.062, "electronic_polarisability_Å3_per_formula_unit": 10.6, "electronic_permittivity_tensor": [[2.83, 0, -0.01], [0, 2.84, 0], [-0.01, 0, 2.6]], "born_charges_e": [{"site": "Y", "mean": 3.36, "tensor": [[3.72, 0, -0.02], [0, 3.74, 0], [-0.03, 0, 2.63]]}, {"site": "Cl1", "mean": -1.11, "tensor": [[-0.67, 0, -0.25], [0, -1.82, 0], [-0.25, 0, -0.85]]}, {"site": "Cl2", "mean": -1.12, "tensor": [[-1.52, -0.49, 0.14], [-0.48, -0.96, -0.23], [0.14, -0.24, -0.89]]}]}, "structure": {"cell": {"a": 6.855, "b": 11.826, "c": 6.332, "beta": 110.98}, "sites": [["Y", "4g", 0, 0.1663, 0], ["Cl", "4i", 0.22, 0, 0.2527], ["Cl", "8j", 0.2408, 0.178, 0.755]], "relaxed_in": "r²SCAN+rVV10", "starting_structure": "a measured one from the Crystallography Open Database"}, "ground_state": {"method": "r²SCAN+rVV10", "program": "dft", "energy_above_hull_meV_per_atom": 29, "magnetic_order": "none"}, "notes_on_the_results": {"notes": ["Light that passes straight through the layers has indices of 1.681 and 1.685, which differ by 0.003.", "The remaining notes are on the crystal's structure and ground state.", "The crystal lies 29 meV per atom above another structure of this formula, one from our own calculations in space group Cmcm."]}, "run_times": {"this_property": ["HSE06 single point (8 atoms, 18 k-points): 8 s on 16 vCPUs (AMD EPYC).", "HSE06 DFPT permittivity and Born charges with their ground state (8 atoms, 18 k-points, further k-points of its own for the field's response): 16 s on 16 vCPUs (AMD EPYC).", "Together these used 6.4 vCPU-minutes."]}}